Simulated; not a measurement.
{"formula": "BaPtF6", "space_group": "R-3", "property": "electronic permittivity and Born charges", "method": {"name": "HSE06 perturbation theory, with the ions held, on the structure from r²SCAN", "program": "dft", "known_error": "In our tests of HSE06 on 19 crystals without moments, the electronic permittivity was typically 2% from the measured one, and at worst 35% too low."}, "notes": ["The indices and the reflectance, at normal incidence, hold well below the gap and above the vibrations, and the polarisability is by Clausius and Mossotti's relation. A single permittivity is a mean over directions, and the single index and the reflectance follow from the mean electronic permittivity. The principal indices are listed lowest first, and the birefringence is their spread.", "Tensors have x along a and y in the plane of a and b, and a Born tensor is that of the atom at its site's listed position, with a row for each direction of the field.", "The structure's stability wasn't tested in HSE06.", "The values leave out spin–orbit coupling.", "The remaining notes are on the crystal's structure and ground state.", "In our tests on compounds of Rh, Ir, Pd, Pt or Au with oxygen or a halogen, the gap in r²SCAN was typically 30 to 50% narrower than HSE06's, which may itself be too wide.", "With spin–orbit coupling a gap in r²SCAN is usually too narrow, so it needn't be nearer the real one than the gap without."], "values": {"electronic_permittivity": 2.63, "refractive_index": 1.62, "principal_refractive_indices": [1.598, 1.598, 1.668], "birefringence": 0.07, "reflectance_below_the_gap": 0.056, "electronic_polarisability_Å3_per_formula_unit": 9.56, "electronic_permittivity_tensor": [[2.55, 0, 0], [0, 2.55, 0], [0, 0, 2.78]], "born_charges_e": [{"site": "Ba", "mean": 2.85, "tensor": [[2.79, -0.13, 0], [0.13, 2.79, 0], [0, 0, 2.98]]}, {"site": "Pt", "mean": 3.14, "tensor": [[2.91, 0.12, 0], [-0.12, 2.91, 0], [0, 0, 3.62]]}, {"site": "F", "mean": -1.0, "tensor": [[-0.49, 0.15, 0.14], [0.14, -1.41, -0.53], [0.09, -0.54, -1.1]]}]}, "structure": {"cell": {"a": 7.376, "c": 7.245}, "sites": [["Ba", "3a", 0, 0, 0], ["Pt", "3b", 0, 0, 0.5], ["F", "18f", 0.0651, 0.231, 0.6673]], "relaxed_in": "r²SCAN", "starting_structure": "a calculated one, made by putting other elements into a structure from the Materials Project or the Crystallography Open Database and relaxing it with the learned potential PET-OMat"}, "ground_state": {"method": "r²SCAN", "program": "dft", "energy_above_hull_meV_per_atom": 0, "magnetic_order": "none"}, "run_times": {"this_property": ["HSE06 single point (8 atoms, 3×3×3 k-mesh): 7 s on 16 vCPUs (Intel Xeon).", "HSE06 DFPT permittivity and Born charges with their ground state (8 atoms, 3×3×3 k-mesh, further k-points of its own for the field's response): 26 s on 16 vCPUs (Intel Xeon).", "Together these used 8.8 vCPU-minutes."]}}